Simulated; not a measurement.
{"formula": "NaLi2PO4", "space_group": "Pnma", "property": "Seebeck coefficient against doping and temperature", "of": {"carriers": "holes"}, "method": {"name": "Boltzmann equation at a constant relaxation time, on HSE06's bands with spin–orbit coupling, as our own script fitted them to its levels and r²SCAN's", "program": "The DFT code and BoltzTraP2 26.3.1", "known_error": "In our only tests with gaps over 1 eV in r²SCAN, on three oxides and TiCoSb, whose gaps reach 2.2 eV, it fell short of all 14 measured coefficients, typically by a third. Our checks add no k-points between the lines that a note describes, so a value can occasionally be off by several times what they show, above all where many bands cross near an edge, as in a supercell."}, "notes": ["Each mass is that of one parabolic band with as many holes and the same conductivity or Seebeck coefficient.", "The values without an axis are for grains of all orientations side by side.", "While one sign of carrier conducts, the coefficient depends on how the relaxation time changes with energy, and not on its length. The second set of values has scattering in proportion to the density of states, which in doped crystals missed measurements by more, nearly always falling short, and sometimes had the wrong sign.", "Doping only moves the Fermi level in the static crystal's bands, which is crude at 10²¹ per cm³. Phonon drag and polarons are left out, and whether the crystal can be so doped or so heated isn't calculated.", "The remaining notes are on the crystal's structure and ground state.", "The gap in r²SCAN is typically 20 to 30% too narrow, by our tests."], "caution": "Some of these results are doubtful; see the notes after them.", "structure": {"cell": {"a": 9.944, "b": 6.867, "c": 4.899}, "sites": [["Na", "4c", 0.1122, 0.25, 0.2389], ["Li", "8d", 0.1558, 0.0004, 0.7092], ["P", "4c", 0.4027, 0.25, 0.7023], ["O", "4c", 0.0562, 0.25, 0.7428], ["O", "4c", 0.3804, 0.25, 0.3888], ["O", "8d", 0.1618, 0.5657, 0.3251]], "relaxed_in": "r²SCAN", "starting_structure": "a measured one from the Crystallography Open Database"}, "values": {"net_doping_per_cm3": [1e+18, 1e+19, 1e+20, 1e+21], "seebeck_coefficient_microvolt_per_K": {"300 K": [766, 568, 370, 177], "600 K": [837, 639, 440, 244], "900 K": [880, 682, 484, 286]}, "seebeck_coefficient_with_scattering_by_density_of_states_microvolt_per_K": {"300 K": [691, 492, 298, 122], "600 K": [790, 592, 394, 200], "900 K": [848, 650, 452, 256]}, "seebeck_coefficient_by_axis_microvolt_per_K": {"a": {"300 K": [750, 551, 354, 160], "600 K": [817, 618, 420, 222], "900 K": [855, 656, 458, 260]}, "b": {"300 K": [779, 580, 383, 190], "600 K": [844, 646, 448, 250], "900 K": [880, 681, 483, 285]}, "c": {"300 K": [781, 582, 384, 188], "600 K": [861, 662, 464, 269], "900 K": [920, 721, 523, 327]}}, "conductivity_over_relaxation_time_1e18_per_ohm_m_s": {"300 K": [0.0055, 0.055, 0.55, 5.0], "600 K": [0.0032, 0.032, 0.32, 3.0], "900 K": [0.0022, 0.022, 0.22, 2.1]}, "conductivity_over_relaxation_time_by_axis_1e18_per_ohm_m_s": {"a": {"300 K": [0.0074, 0.074, 0.73, 6.3], "600 K": [0.0037, 0.037, 0.36, 3.3], "900 K": [0.0023, 0.023, 0.23, 2.1]}, "b": {"300 K": [0.0062, 0.062, 0.62, 5.8], "600 K": [0.0039, 0.039, 0.39, 3.7], "900 K": [0.0028, 0.028, 0.27, 2.6]}, "c": {"300 K": [0.003, 0.03, 0.3, 2.8], "600 K": [0.002, 0.02, 0.19, 1.9], "900 K": [0.0016, 0.016, 0.16, 1.5]}}, "fermi_level_below_the_valence_band_top_eV": {"300 K": [-0.16, -0.1, -0.04, 0.02], "600 K": [-0.4, -0.28, -0.16, -0.04], "900 K": [-0.66, -0.48, -0.3, -0.12]}, "conductivity_mass_in_electron_masses": {"300 K": [5.1, 5.1, 5.1, 5.6], "600 K": [8.8, 8.8, 8.9, 9.5], "900 K": [13, 13, 13, 13]}, "seebeck_mass_in_electron_masses": {"300 K": [8.3, 8.3, 8.2, 7.9], "600 K": [7.2, 7.2, 7.1, 6.9], "900 K": [6.7, 6.7, 6.7, 6.6]}, "highest_power_factor_over_relaxation_time_1e10_W_per_m_K2_s": {"300 K": 16, "600 K": 18, "900 K": 17}, "doping_at_that_power_factor_per_cm3": {"300 K": 1e+21, "600 K": 1e+21, "900 K": 1e+21}, "seebeck_coefficient_at_that_power_factor_microvolt_per_K": {"300 K": 180, "600 K": 244, "900 K": 286}, "gap_of_these_bands_eV": 7.25}, "ground_state": {"method": "r²SCAN", "program": "dft", "energy_above_hull_meV_per_atom": 0, "magnetic_order": "none"}, "notes_on_the_results": {"notes": ["The holes are so heavy that they may hop rather than move in bands, which the calculation assumes.", "The bands are r²SCAN's, corrected by a fit to HSE06's own levels at 38 k-points. Near the edges the fit misses a point that is left out of it by about 1 meV, on average.", "The bands have a gap of 7.25 eV, against a gap of 6.12 eV in r²SCAN with spin–orbit coupling.", "Within 0.3 eV of their top, the valence bands have maxima at Γ (one valley), at Γ (one valley, 0.02 eV lower), at the zone-boundary point k = (0, 0.5, 0.5) (one valley, 0.05 eV lower), at a point near k = (0, 0, 0.29) (2 valleys, 0.11 eV lower) and further off at other points. Here k is in the reciprocal axes of the conventional cell. Valleys with a barrier of under 15 meV between them count as one. Where two bands cross, the interpolation can make the crossing look like a valley.", "The sums count the calculated bands' states within 1.2 eV of the band edges, with BoltzTraP2's limit on the Fermi function's argument (fd._FD_XMAX) set to 60. For the second set, our script finds the mean squared velocity at each energy in bins of 0.005 meV, on up to eight randomly shifted k-meshes.", "BoltzTraP2 interpolated the bands from 276 k-points that symmetry leaves distinct, and misses further points near the edges by about 2 meV. The crystal's lattice planes lie up to 9.9 Å apart, so each k-point near a band edge was put on a line of 12 across the zone, at right angles to those planes. As a check, the sums were repeated with lines of half as many, and with a Fourier series that is smoother from one line to the next, each time with other random shifts. That changes the given tables of Seebeck coefficients and conductivities by 3% or less, with a coefficient's size taken as at least 86 μV/K and at most 500.", "The highest power factor is sought among the dopings of 10¹⁷ to 10²¹ per cm³ that give the coefficient the carriers' own sign, and leave the Fermi level within 0.5 eV of the gap. At 600 and 900 K it is still rising at one of those limits."]}, "run_times": {"this_property": ["r²SCAN+SOC single point with band energies, 4 runs (32 atoms, 36 k-points): from 13 s (bands at 21 k-points) to 52 s (bands at 70 k-points) on 16 vCPUs, summing to 2.1 min.", "Gaussian-process model of a hybrid's correction to the bands, 3 runs: 1 to 2 s each on 4 vCPUs (AMD EPYC), summing to 4 s.", "HSE06+SOC single point with band energies, 4 runs (32 atoms, 18 k-points, light settings): from 61 s (bands at 6 k-points) to 96 s (bands at 9 k-points) on 32 vCPUs (Intel Xeon), summing to 5.2 min.", "r²SCAN+SOC single point with band energies, 3 runs (32 atoms, 36 k-points): from 42 s (bands at 66 k-points) to 96 s (bands at 65 k-points) on 16 vCPUs (Intel Xeon), summing to 3.1 min.", "BoltzTraP2, band interpolation and Boltzmann transport, 3 runs (32 atoms, 16 bands): from 17 s (276 irreducible k-points) to 24 s (171 irreducible k-points) on 4 vCPUs (AMD EPYC), summing to 58 s.", "BoltzTraP2, band interpolation and search for valleys (32 atoms, 16 bands, 86 irreducible k-points): 3 s on 4 vCPUs (AMD EPYC).", "Together these used 4.2 vCPU-hours."]}}